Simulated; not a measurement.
{"formula": "BiSc4Te3", "space_group": "I4/mmm", "property": "electric field gradients and quadrupole couplings", "method": {"name": "r²SCAN+rVV10", "program": "dft", "known_error": "In our tests on 74 crystals, 83 quadrupole couplings of various elements lay typically 10% from the measured ones, and within 25% four times in five, though small ones can be far off."}, "notes": ["The gradients are for atoms at rest. Vzz is the tensor's principal value of largest size. A coupling is the size of eQVzz/h, for the isotope's tabulated quadrupole moment Q (Stone, IAEA, INDC(NDS)-0833, 2021, and for Bi arXiv:2503.19488). A site's number counts its element's sites in the structure's order. The gradients are calculated with harder PAW data than usual, which can change the gradients at elements other than Bi by about a tenth.", "Spin–orbit coupling is left out, which can move the gradients at and beside Bi and Te. In our tests it moved some heavy elements' by next to nothing, and Bi's in Bi₂Se₃ by over half."], "caution": "Some of these results are doubtful; see the notes after them.", "values": {"sites": {"Bi": {"Vzz_1e21_V_per_m2": 0.23, "asymmetry": 0.0, "Vzz_axis": "along c (towards a neighbouring Sc)", "isotope": "209Bi", "quadrupole_coupling_size_MHz": 2.34, "highest_NQR_line_MHz": 0.391}, "Sc1": {"Vzz_1e21_V_per_m2": -1.54, "asymmetry": 0.02, "isotope": "45Sc", "quadrupole_coupling_size_MHz": 8.18, "highest_NQR_line_MHz": 1.75}, "Sc2": {"Vzz_1e21_V_per_m2": -0.77, "asymmetry": 0.0, "isotope": "45Sc", "quadrupole_coupling_size_MHz": 4.11, "highest_NQR_line_MHz": 0.881}, "Te1": {"Vzz_1e21_V_per_m2": 0.03}, "Te2": {"Vzz_1e21_V_per_m2": -0.25, "asymmetry": 0.0}}}, "structure": {"cell": {"a": 5.891, "c": 11.777}, "sites": [["Bi", "2a", 0, 0, 0], ["Sc", "4c", 0, 0.5, 0], ["Sc", "4e", 0, 0, 0.2509], ["Te", "2b", 0, 0, 0.5], ["Te", "4d", 0, 0.5, 0.25]], "relaxed_in": "r²SCAN+rVV10", "starting_structure": "a calculated one from the Alexandria database"}, "ground_state": {"method": "r²SCAN+rVV10", "program": "dft", "energy_above_hull_meV_per_atom": 56, "magnetic_order": "none"}, "notes_on_the_results": {"notes": ["At Bi, a coarser mesh of k-points changes the gradient by 25%.", "By Löwdin's projections, Bi's p orbital along the axis of Vzz holds 1.38 electrons, and the two across it 1.38 each on average. These counts move charge from anions to cations, so they compare only between sites with like neighbours, and to about 0.03 electron. In our tests an imbalance of under 0.2 electron followed the gradient poorly.", "At Sc1, Sc2, Te1 and Te2, a coarser mesh of k-points may change the gradient by up to a quarter, or by 0.04 × 10²¹ V/m² where it is small.", "At Te1 the asymmetry comes out as 0.00. Only Vzz is given as a value, and it shows only that the gradient is near zero, since in a metal so small a one may be mostly the k-mesh's noise."]}, "run_times": {"this_property": ["r²SCAN+rVV10 single point with electric field gradients, 2 runs (8 atoms, 800 eV cutoff): 21 s (972 k-points) and 29 s (2,025 k-points) on 16 vCPUs (AMD EPYC).", "r²SCAN+rVV10 single point (8 atoms, 432 k-points): 26 s on 4 vCPUs (AMD EPYC).", "Together these used 15 vCPU-minutes."]}}